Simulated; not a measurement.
{"formula": "Zn2P2O7", "space_group": "C2/m", "property": "Seebeck coefficient against doping and temperature", "of": {"carriers": "holes"}, "method": {"name": "Boltzmann equation at a constant relaxation time, on r²SCAN's bands with spin–orbit coupling", "program": "The DFT code and BoltzTraP2 26.3.1"}, "notes": ["BoltzTraP2 interpolated the bands from 254 k-points that symmetry leaves distinct, and misses further points near the edges by about 1 meV.", "Each mass is that of one parabolic band with as many holes and the same conductivity or Seebeck coefficient.", "The values without an axis are for grains of all orientations side by side. In so low a symmetry the axes are the conductivity's principal ones, which are found anew at each doping and temperature.", "While one sign of carrier conducts, the coefficient depends on how the relaxation time changes with energy, and not on its length. The second set of values has scattering in proportion to the density of states, which in doped crystals missed measurements by more, nearly always falling short, and sometimes had the wrong sign.", "The highest power factor is sought among the dopings of 10¹⁷ to 10²¹ per cm³ that give the coefficient the carriers' own sign, and leave the Fermi level within 0.5 eV of the gap.", "Doping only moves the Fermi level in the static crystal's bands, which is crude at 10²¹ per cm³. Phonon drag and polarons are left out, and whether the crystal can be so doped or so heated isn't calculated.", "The remaining notes are on the crystal's structure and ground state.", "A real form can lie above another if it is made at high pressure or temperature. DFT can also misrank two forms, as r²SCAN puts rutile above anatase, and hcp Co above bcc.", "The gap in r²SCAN is typically 20 to 30% too narrow, by our tests."], "caution": "Some of these results are doubtful; see the notes after them.", "values": {"net_doping_per_cm3": [1e+18, 1e+19, 1e+20, 1e+21], "seebeck_coefficient_microvolt_per_K": {"300 K": [567, 369, 181, 50], "600 K": [654, 456, 261, 96], "900 K": [709, 511, 315, 137]}, "seebeck_coefficient_with_scattering_by_density_of_states_microvolt_per_K": {"300 K": [519, 322, 141, 20], "600 K": [602, 404, 211, 42], "900 K": [651, 453, 256, 72]}, "seebeck_coefficient_by_axis_microvolt_per_K": {"best conducting": {"300 K": [566, 369, 181, 51], "600 K": [654, 456, 262, 96], "900 K": [708, 510, 314, 135]}, "second": {"300 K": [563, 366, 178, 47], "600 K": [648, 450, 256, 90], "900 K": [701, 503, 306, 127]}, "third": {"300 K": [584, 386, 196, 57], "600 K": [675, 477, 282, 117], "900 K": [741, 543, 348, 175]}}, "conductivity_over_relaxation_time_1e18_per_ohm_m_s": {"300 K": [0.02, 0.2, 1.9, 16], "600 K": [0.018, 0.18, 1.8, 15], "900 K": [0.015, 0.15, 1.4, 12]}, "conductivity_over_relaxation_time_by_axis_1e18_per_ohm_m_s": {"best conducting": {"300 K": [0.028, 0.28, 2.8, 24], "600 K": [0.026, 0.26, 2.5, 21], "900 K": [0.021, 0.21, 2.1, 17]}, "second": {"300 K": [0.026, 0.26, 2.5, 20], "600 K": [0.023, 0.23, 2.2, 17], "900 K": [0.018, 0.18, 1.8, 14]}, "third": {"300 K": [0.005, 0.05, 0.52, 5.4], "600 K": [0.0052, 0.052, 0.52, 5.0], "900 K": [0.0049, 0.049, 0.48, 4.5]}}, "fermi_level_below_the_valence_band_top_eV": {"300 K": [-0.11, -0.05, 0.03, 0.19], "600 K": [-0.27, -0.15, -0.02, 0.17], "900 K": [-0.46, -0.28, -0.1, 0.12]}, "conductivity_mass_in_electron_masses": {"300 K": [1.4, 1.4, 1.5, 1.7], "600 K": [1.6, 1.6, 1.6, 1.9], "900 K": [1.9, 1.9, 1.9, 2.4]}, "seebeck_mass_in_electron_masses": {"300 K": [1.8, 1.8, 1.8, 1.7], "600 K": [1.7, 1.7, 1.7, 1.7], "900 K": [1.8, 1.8, 1.8, 1.8]}, "highest_power_factor_over_relaxation_time_1e10_W_per_m_K2_s": {"300 K": 6.6, "600 K": 16, "900 K": 23}, "doping_at_that_power_factor_per_cm3": {"300 K": 2e+20, "600 K": 4e+20, "900 K": 7e+20}, "seebeck_coefficient_at_that_power_factor_microvolt_per_K": {"300 K": 145, "600 K": 154, "900 K": 166}, "gap_of_these_bands_eV": 4.56}, "structure": {"cell": {"a": 6.564, "b": 8.264, "c": 4.512, "beta": 104.86}, "sites": [["Zn", "4g", 0, 0.3094, 0], ["P", "4i", 0.2157, 0, 0.4071], ["O", "2c", 0, 0, 0.5], ["O", "4i", 0.382, 0, 0.7136], ["O", "8j", 0.2224, 0.153, 0.222]], "relaxed_in": "r²SCAN", "starting_structure": "a calculated one from the Materials Project"}, "ground_state": {"method": "r²SCAN", "program": "dft", "energy_above_hull_meV_per_atom": 10, "magnetic_order": "none"}, "notes_on_the_results": {"notes": ["The bands have a gap of 4.56 eV, against a gap of 4.56 eV without spin–orbit coupling.", "Within 0.3 eV of their top, the valence bands have maxima at the zone-boundary point k = (0, 0, 0.5) (one valley). Here k is in the reciprocal axes of the conventional cell. Valleys with a barrier of under 15 meV between them count as one.", "The remaining notes are on the crystal's structure and ground state.", "The crystal lies 10 meV per atom above another structure of this formula, one from the Materials Project in space group Pbcm.", "Another structure of this formula, a measured one (COD 2310787) in space group C2/c, lies 7 meV per atom below the crystal."], "on_the_method": {"known_error": "In our only tests with gaps over 1 eV in r²SCAN, on three oxides and TiCoSb, whose gaps reach 2.2 eV, it fell short of all 14 measured coefficients, typically by a third."}}, "run_times": {"this_property": ["r²SCAN+SOC single point with band energies, 3 runs (11 atoms, 80 k-points): from 10 s (bands at 46 k-points) to 17 s (bands at 151 k-points) on 16 vCPUs (AMD EPYC), summing to 38 s.", "BoltzTraP2, band interpolation and Boltzmann transport (11 atoms, 6 bands, 254 irreducible k-points): 6 s on 4 vCPUs (Intel Xeon).", "BoltzTraP2, band interpolation and search for valleys (11 atoms, 6 bands, 254 irreducible k-points): 3 s on 4 vCPUs (Intel Xeon).", "Together these used 11 vCPU-minutes."]}}